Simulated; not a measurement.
{"formula": "CaNiIr2Ga4", "space_group": "R-3m", "property": "electric field gradients and quadrupole couplings", "method": {"name": "r²SCAN", "program": "dft", "known_error": "In our tests on 74 crystals, 83 quadrupole couplings of various elements lay typically 10% from the measured ones, and within 25% four times in five, though small ones can be far off."}, "notes": ["Spin–orbit coupling is left out, which can move the gradients at and beside Ir. In our tests it moved some heavy elements' by next to nothing, and Bi's in Bi₂Se₃ by over half."], "caution": "Some of these results are doubtful; see the notes after them.", "values": {"sites": null}, "structure": {"cell": {"a": 4.176, "c": 26.357}, "sites": [["Ca", "3a", 0, 0, 0], ["Ni", "3b", 0, 0, 0.5], ["Ir", "6c", 0, 0, 0.2314], ["Ga", "6c", 0, 0, 0.1341], ["Ga", "6c", 0, 0, 0.4046]], "relaxed_in": "r²SCAN", "starting_structure": "a calculated one from the Alexandria database"}, "ground_state": {"method": "r²SCAN", "program": "dft", "energy_above_hull_meV_per_atom": 73, "magnetic_order": "none"}, "notes_on_the_results": {"notes": ["The gradients are for atoms at rest. Vzz is the tensor's principal value of largest size, in 10²¹ V/m², and η its asymmetry. C_Q is the size of eQVzz/h, for ¹⁹¹Ir, which has spin 3/2 and Q = +816 mb (Stone, IAEA, INDC(NDS)-0833, 2021). A site's number counts its element's sites in the structure's order. None is given as a value, since a gradient at Ir didn't settle.", "The gradient at Ir didn't settle, since its Vzz of about +1.08 changes by 0.36 on a coarser mesh of k-points.", "Vzz at other sites: Ca −0.01, Ni +1.20, Ga1 +2.19, Ga2 +3.64.", "At another element's site that isn't called unsure, a coarser mesh of k-points may change the gradient by up to a quarter, or by 0.04 × 10²¹ V/m² where it is small."]}, "run_times": {"this_property": ["r²SCAN single point with electric field gradients (8 atoms, 3,200 k-points, 800 eV cutoff): 66 s on 16 vCPUs (AMD EPYC).", "r²SCAN single point with electric field gradients (8 atoms, 1,350 k-points, 800 eV cutoff): 1.8 min on 4 vCPUs (Intel Xeon).", "Together these used 25 vCPU-minutes."]}}